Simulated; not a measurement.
{"material": "amorphous SiO₂/largely crystalline HfO₂ with an oxide layer of 50% Dy and 50% Y", "family": "dipole layers between amorphous silica and largely crystalline hafnia", "design": {"dopant": "Dy", "codopant": "Y", "share": 50}, "added_cations_1e14_per_cm2": {"Dy": 3.63, "Y": 3.63}, "method": "Learned potentials made this structure. NEP89 quenched the two films, and PET-MAD relaxed them, and then, with every mass set to 25 u, melted the middle of the stack at 5000 K, held it at 3200 K for 4.5 ps, cooled it to 1400 K in 9 ps and then to 100 K, and relaxed it. r²SCAN in our DFT code at 500 eV (PAW, Γ point, dipole correction) then relaxed it for up to 12 steps, towards 0.12 eV/Å. Atoms tagged 0 stayed where the potentials put them, and those tagged 2 moved as one body. The undoped stacks' and crystalline oxides' values were calculated beforehand in our DFT code, with the same PAW files. A threshold shift is the vacuum step of a blank, which is the same stack with a layer of HfO₂, less this stack's. The learned potential is poor for open 4f shells, so it melted Y in place of Dy, and only the DFT relaxation tells the two apart. There Dy is trivalent, with its 4f electrons held in the core, so their levels are left out of the gap.", "check_against_measurements": "This method missed its check: for six elements, differences between mean shifts were 0.32 V off, where 0.25 was allowed and predicting no change gives 0.44. That supports a large change's direction, and not its size. The other quantities are unchecked. Measured with Dy alone, in other stacks: about −0.25 V from a 1 nm cap, of which an unknown share reached the interface (Van Elshocht et al., Journal of Vacuum Science and Technology B 27, 209, 2009). Measured with Y alone, in other stacks: −0.14 V for 0.1 nm of its oxide, and −0.22 V for 0.7 nm (Zheng et al., IEEE Transactions on Electron Devices, 2022).", "limits": "There is no silicon channel, gate metal or fixed charge, and the layer was put at the interface by hand. The potentials have no explicit long-range electrostatics. PET-MAD's energies favour large dipoles more than r²SCAN's do, so it probably exaggerates differences between layers. The slab's free faces can set its gap. The melt's height is fixed by an assumed volume for each oxide, which the added thickness mostly repeats.", "note": "This is one small glass. Its step scatters from glass to glass by 0.6 to 1.2 V, depending on the layer, so only the mean of many is a prediction. A state's shares are as our DFT code divides it among the atoms, and another division would give other shares.", "caution": "Some of these results are doubtful; see the notes after them.", "zero_of_the_shifts": "The blank only adds HfO₂ to HfO₂, which should shift nothing, yet its vacuum step lies 0.26 ± 0.05 V from that of the stack with no layer, for an unknown cause. So the zero of these shifts is unsure by about that much, and those from the blank were mostly more negative than the measured ones.", "threshold_shift_of_all_cells_V": {"mean": -0.301, "standard_error": 0.07, "cells": 128, "mean_from_the_stack_with_no_layer": -0.036}, "r2SCAN": {"vacuum_step_hafnia_less_silica_eV": 0.384, "slab_gap_eV": 2.901, "highest_filled_state_shares": {"O": 0.94, "Si": 0.0, "Hf": 0.05, "Dy": 0.0, "Y": 0.01}, "lowest_empty_state_shares": {"O": 0.59, "Si": 0.4, "Hf": 0.0, "Dy": 0.01, "Y": 0.0}, "threshold_shift_V": -1.475, "largest_force_left_eV_per_angstrom": 0.119, "dopants": {"Dy": {"effective_coordination_number": 5.71, "oxygen_bond_angstrom": 2.278, "share_of_its_oxygens_on_Si": 0.29, "share_of_its_oxygens_on_Hf": 0.79}, "Y": {"effective_coordination_number": 5.41, "oxygen_bond_angstrom": 2.283, "share_of_its_oxygens_on_Si": 0.45, "share_of_its_oxygens_on_Hf": 0.65}}, "Si_O_Si_bridges": 40, "oxygens_on_one_Si": 15, "O_O_bonds": 0}, "structure_from_the_learned_potentials": {"cell_angstrom": [10.5, 10.5, 29.0], "elements": "O O O Si O O Si Si O O O O O O Si O O Si Si O O O Si O O Si Si Si Si O O O Si Si O O O O O O O O O Si O Si O O O O O O Si Si Si O Si O Si O Si O O Si O Si Si O O O O O O O Hf Hf O O O Hf O O O Hf O Hf Hf O O O O Hf O Hf O O Hf O Hf O Hf O O Hf O Hf O O O O O O Hf O O O O Hf Hf Hf O O O O O Hf O Hf O O O Hf Hf Hf O O Hf O Hf O O O O O O O Dy O Dy Dy O Y O O O Y O O Y O O O Dy Y", "tags": "01010100010011000111100111110000001010000111001100110011100000001111001121211112211112222111111121111222212212222111221122211112121121122122112111111111111111111111", "positions_angstrom": [[1.491, 1.993, 8.718], [2.186, 4.17, 10.186], [9.067, 2.102, 5.212], [5.181, 8.278, 11.933], [9.126, 8.83, 7.37], [10.151, 9.014, 17.456], [10.117, 4.784, 8.094], [3.852, 3.66, 6.381], [1.049, 8.034, 7.436], [4.84, 8.158, 10.351], [8.272, 7.332, 5.369], [5.706, 0.946, 7.939], [8.304, 3.415, 11.679], [0.321, 10.173, 8.848], [5.2, 6.271, 6.996], [8.322, 10.027, 5.174], [3.523, 3.583, 7.941], [0.699, 0.92, 9.813], [0.41, 3.396, 13.829], [0.93, 8.437, 12.218], [6.722, 8.904, 11.995], [2.605, 4.09, 5.469], [10.39, 8.672, 8.372], [1.538, 0.586, 11.104], [0.901, 6.093, 11.503], [8.505, 2.08, 10.868], [6.935, 10.323, 11.188], [0.758, 4.592, 10.962], [1.323, 4.971, 5.843], [8.034, 4.657, 5.566], [4.728, 7.453, 5.99], [4.507, 6.543, 8.443], [7.152, 0.854, 8.69], [3.943, 8.838, 6.286], [2.394, 7.629, 9.937], [4.949, 4.838, 6.291], [10.225, 4.641, 9.679], [9.481, 3.463, 7.39], [6.614, 1.457, 5.493], [8.233, 0.871, 7.471], [0.058, 4.29, 5.104], [7.272, 10.017, 9.596], [1.347, 2.085, 14.179], [3.798, 7.85, 9.149], [1.112, 4.947, 7.471], [1.286, 8.006, 5.824], [7.412, 2.139, 9.631], [3.047, 9.584, 14.848], [4.82, 10.1, 5.859], [6.773, 6.34, 7.257], [0.527, 3.599, 12.168], [10.32, 7.805, 9.751], [9.26, 3.594, 5.773], [5.319, 1.043, 6.349], [2.264, 3.346, 8.844], [4.093, 9.313, 12.562], [4.354, 10.05, 14.01], [9.29, 6.03, 7.454], [9.034, 8.709, 5.745], [0.013, 8.662, 5.096], [8.076, 6.075, 6.373], [2.578, 8.879, 5.435], [1.52, 6.485, 5.346], [8.101, 0.973, 5.848], [5.616, 0.699, 11.272], [9.612, 9.351, 15.917], [1.036, 7.604, 10.852], [8.562, 0.052, 15.889], [3.565, 8.89, 7.865], [4.25, 2.17, 5.953], [9.374, 3.266, 14.25], [8.21, 0.698, 11.737], [6.868, 5.554, 23.198], [4.649, 3.942, 18.706], [4.156, 5.792, 23.298], [3.124, 9.848, 19.185], [5.77, 9.725, 14.7], [8.896, 7.955, 15.414], [8.624, 6.111, 13.466], [4.272, 1.889, 23.337], [8.18, 0.44, 23.34], [7.686, 9.334, 18.808], [1.033, 6.979, 16.084], [6.394, 7.962, 18.3], [6.639, 2.487, 13.978], [6.937, 7.482, 22.511], [1.374, 3.748, 21.729], [5.234, 7.504, 23.731], [10.454, 3.672, 23.317], [6.193, 1.18, 19.552], [3.288, 6.431, 14.891], [3.245, 2.508, 15.22], [5.889, 7.393, 16.442], [9.514, 9.61, 19.39], [8.304, 1.462, 21.01], [0.98, 4.807, 14.455], [9.53, 9.262, 23.133], [0.244, 9.454, 14.732], [3.583, 5.552, 19.563], [5.907, 4.533, 12.479], [8.034, 2.257, 19.126], [7.996, 8.24, 23.904], [8.283, 6.365, 21.367], [9.146, 5.291, 22.892], [5.663, 2.138, 21.904], [2.1, 5.216, 16.171], [2.686, 2.298, 22.256], [4.866, 5.579, 21.483], [9.548, 1.04, 18.578], [2.302, 5.204, 22.735], [2.951, 0.181, 23.497], [8.455, 9.195, 21.422], [6.358, 4.06, 21.75], [4.788, 9.223, 18.214], [3.347, 9.776, 21.179], [4.616, 1.508, 16.379], [10.229, 6.951, 23.377], [4.145, 9.118, 22.967], [4.694, 5.236, 14.02], [4.915, 2.039, 18.328], [4.603, 3.839, 23.812], [5.464, 0.199, 23.458], [7.991, 3.479, 22.796], [1.884, 3.164, 16.684], [0.262, 5.522, 18.135], [9.18, 5.59, 19.468], [2.174, 4.01, 19.908], [9.357, 1.984, 22.674], [7.768, 6.255, 18.202], [0.178, 0.534, 23.285], [2.239, 7.017, 20.147], [7.761, 4.246, 13.436], [6.8, 0.299, 21.832], [0.95, 7.374, 18.135], [1.108, 10.31, 19.837], [2.849, 7.532, 23.193], [1.659, 0.402, 21.764], [3.972, 1.108, 13.727], [1.266, 7.009, 21.986], [5.77, 8.953, 21.564], [0.389, 2.033, 21.144], [0.016, 5.308, 21.285], [0.808, 8.978, 22.1], [3.11, 1.298, 18.85], [6.516, 5.259, 14.988], [3.616, 3.616, 13.505], [5.189, 2.49, 12.357], [6.859, 2.713, 17.418], [7.058, 7.481, 14.484], [3.686, 8.108, 16.331], [10.08, 7.61, 19.635], [6.81, 1.172, 15.603], [9.564, 3.582, 19.128], [4.117, 4.271, 15.888], [2.928, 6.231, 17.739], [1.52, 10.405, 13.237], [7.257, 4.066, 20.025], [9.93, 1.852, 10.152], [6.127, 4.988, 17.314], [2.249, 8.903, 17.728], [5.278, 6.487, 19.029], [5.274, 7.055, 12.979], [0.917, 2.409, 18.667], [0.055, 7.063, 14.104]]}, "structure_after_r2SCAN": {"cell_angstrom": [10.5, 10.5, 29.0], "elements": "O O O Si O O Si Si O O O O O O Si O O Si Si O O O Si O O Si Si Si Si O O O Si Si O O O O O O O O O Si O Si O O O O O O Si Si Si O Si O Si O Si O O Si O Si Si O O O O O O O Hf Hf O O O Hf O O O Hf O Hf Hf O O O O Hf O Hf O O Hf O Hf O Hf O O Hf O Hf O O O O O O Hf O O O O Hf Hf Hf O O O O O Hf O Hf O O O Hf Hf Hf O O Hf O Hf O O O O O O O Dy O Dy Dy O Y O O O Y O O Y O O O Dy Y", "tags": "01010100010011000111100111110000001010000111001100110011100000001111001121211112211112222111111121111222212212222111221122211112121121122122112111111111111111111111", "positions_angstrom": [[1.491, 1.993, 8.718], [2.175, 4.183, 10.17], [9.067, 2.102, 5.212], [5.117, 8.459, 11.834], [9.126, 8.83, 7.37], [10.036, 9.324, 17.208], [10.117, 4.784, 8.094], [3.852, 3.66, 6.381], [1.049, 8.034, 7.436], [4.884, 8.294, 10.243], [8.272, 7.332, 5.369], [5.706, 0.946, 7.939], [8.246, 3.587, 11.524], [0.298, 10.182, 8.828], [5.2, 6.271, 6.996], [8.322, 10.027, 5.174], [3.523, 3.583, 7.941], [0.634, 0.959, 9.768], [0.228, 3.541, 13.779], [0.893, 8.539, 12.128], [6.675, 9.048, 12.003], [2.605, 4.09, 5.469], [10.39, 8.672, 8.372], [1.508, 0.686, 11.038], [0.93, 6.138, 11.481], [8.457, 2.207, 10.803], [6.923, 10.463, 11.202], [0.754, 4.641, 10.952], [1.323, 4.971, 5.843], [8.034, 4.657, 5.566], [4.728, 7.453, 5.99], [4.507, 6.543, 8.443], [7.152, 0.854, 8.69], [3.943, 8.838, 6.286], [2.422, 7.636, 9.931], [4.949, 4.838, 6.291], [10.234, 4.685, 9.666], [9.481, 3.463, 7.39], [6.614, 1.457, 5.493], [8.233, 0.871, 7.471], [0.058, 4.29, 5.104], [7.32, 10.065, 9.636], [1.177, 2.242, 14.125], [3.809, 7.865, 9.132], [1.112, 4.947, 7.471], [1.286, 8.006, 5.824], [7.378, 2.197, 9.554], [2.921, 9.794, 14.63], [4.82, 10.1, 5.859], [6.773, 6.34, 7.257], [0.422, 3.647, 12.115], [10.33, 7.788, 9.723], [9.26, 3.594, 5.773], [5.319, 1.043, 6.349], [2.249, 3.352, 8.836], [4.018, 9.511, 12.372], [4.225, 10.292, 13.808], [9.29, 6.03, 7.454], [9.034, 8.709, 5.745], [0.013, 8.662, 5.096], [8.076, 6.075, 6.373], [2.578, 8.879, 5.435], [1.52, 6.485, 5.346], [8.101, 0.973, 5.848], [5.607, 0.836, 11.193], [9.441, 9.572, 15.691], [1.052, 7.642, 10.826], [8.368, 0.243, 15.636], [3.565, 8.89, 7.865], [4.25, 2.17, 5.953], [9.175, 3.43, 14.14], [8.188, 0.857, 11.733], [6.754, 5.981, 22.878], [4.559, 4.287, 18.52], [4.042, 6.218, 22.978], [3.021, 10.19, 18.876], [5.633, 9.986, 14.502], [8.773, 8.14, 15.234], [8.493, 6.304, 13.259], [4.159, 2.315, 23.017], [8.066, 0.866, 23.02], [7.582, 9.657, 18.506], [0.979, 7.297, 15.835], [6.277, 8.3, 18.001], [6.467, 2.689, 13.758], [6.824, 7.908, 22.192], [1.26, 4.174, 21.409], [5.12, 7.931, 23.411], [10.34, 4.098, 22.997], [6.103, 1.519, 19.295], [3.121, 6.614, 14.654], [3.093, 2.742, 15.059], [5.765, 7.639, 16.171], [9.379, 9.959, 19.127], [8.212, 1.884, 20.7], [0.783, 4.975, 14.349], [9.416, 9.688, 22.813], [0.051, 9.675, 14.501], [3.485, 5.908, 19.318], [5.784, 4.723, 12.277], [7.942, 2.645, 18.826], [7.882, 8.666, 23.584], [8.169, 6.791, 21.047], [9.032, 5.718, 22.572], [5.549, 2.564, 21.584], [1.919, 5.455, 16.04], [2.573, 2.724, 21.936], [4.752, 6.005, 21.163], [9.385, 1.375, 18.265], [2.188, 5.63, 22.415], [2.837, 0.607, 23.177], [8.341, 9.621, 21.103], [6.244, 4.486, 21.43], [4.678, 9.542, 17.919], [3.205, 10.149, 20.862], [4.48, 1.763, 16.17], [10.115, 7.378, 23.058], [4.032, 9.544, 22.647], [4.541, 5.42, 13.859], [4.824, 2.396, 18.096], [4.489, 4.265, 23.492], [5.35, 0.625, 23.138], [7.877, 3.905, 22.476], [1.748, 3.41, 16.516], [0.179, 5.874, 17.81], [9.076, 5.944, 19.169], [2.056, 4.412, 19.599], [9.243, 2.41, 22.354], [7.691, 6.623, 17.901], [0.064, 0.96, 22.965], [2.151, 7.432, 19.836], [7.609, 4.461, 13.249], [6.686, 0.725, 21.512], [0.854, 7.729, 17.89], [0.989, 10.766, 19.488], [2.735, 7.958, 22.873], [1.546, 0.828, 21.444], [3.79, 1.328, 13.511], [1.152, 7.435, 21.666], [5.657, 9.379, 21.244], [0.282, 2.452, 20.825], [-0.103, 5.714, 20.961], [0.694, 9.404, 21.78], [3.039, 1.65, 18.623], [6.396, 5.466, 14.785], [3.462, 3.817, 13.313], [5.039, 2.689, 12.173], [6.723, 3.045, 17.144], [6.948, 7.675, 14.269], [3.562, 8.299, 16.084], [9.997, 7.969, 19.39], [6.658, 1.411, 15.408], [9.481, 3.937, 18.812], [3.961, 4.495, 15.712], [2.848, 6.543, 17.483], [1.393, 10.602, 13.149], [7.17, 4.487, 19.7], [9.865, 1.898, 10.067], [6.049, 5.322, 17.116], [2.148, 9.227, 17.433], [5.187, 6.829, 18.742], [5.135, 7.219, 12.837], [0.794, 2.623, 18.456], [-0.065, 7.263, 13.943]]}, "notes_on_the_results": {"known_limit": "Where our DFT code holds a lanthanide's 4f shell in the core, it uses pslibrary's PAW files with an added f projector. That projector was set by agreement with VASP, so a repeat in VASP isn't wholly independent. "}, "run_times": ["melt and quench of 2 cells with the learned potential PET-MAD, 64 runs (164 atoms): 2,441 to 5,552 s each on 4 vCPUs (AMD EPYC, Intel Xeon).", "r²SCAN relaxation in our DFT code, 128 runs (164 atoms): 108 to 2,228 s each on 16 vCPUs (AMD EPYC, Intel Xeon).", "HSE06 single point in our DFT code, 4 runs (164 atoms): 458 to 1,429 s each on 16 vCPUs (AMD EPYC, Intel Xeon)."]}